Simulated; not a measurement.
{"material": "amorphous Al₂O₃", "defect": "Y in place of Al", "method": "These results are calculated by density functional theory, in the hybrid HSE06 unless a key names another functional. The film is modelled by 6 periodic cells, with no surface, which were chosen from 8 for a low energy and a wide gap. First the learned potential PET-MAD-S 1.6 quenched them from the melt at about 60 K/ps, with springs to keep hot anions from pairing. r²SCAN then aged each by keeping whichever of over 100 local disturbances lowered it, and r²SCAN+rVV10 relaxed it to zero stress. Plain r²SCAN then relaxed its atoms once more. Each site is a random Al atom of a cell. The film only relaxes about the defect, and isn't melted or annealed with it, so an impurity that was there during growth may be bonded otherwise. Our plane-wave PAW DFT code relaxed each charge at fixed volume and spin, first in r²SCAN (500 eV) from distorted starts and from the neighbouring charges' structures, and then in HSE06 (450 eV) from the best of those, at the k-point (¼, ¼, ¼), with Γ too for the band edges. Spin–orbit coupling and zero-point motion are left out. Charged cells have Kumagai and Oba's correction, and vertical levels that of Gake et al., both in our own code, with the film's dielectric constants from perturbation theory in r²SCAN, at Γ in one to three of its cells.", "known_error": "In our tests, mostly on vacancies, H and main-group guests in oxides and nitrides, a site's thermodynamic level in HSE06 moved by 0.05 eV in VASP at the same structures (root mean square), by 0.2 in a cell four times as large, and by 0.2 with 60% more starts, which moved a mean of six sites by 0.1. Most hardly moved, and a few by 1 eV or more. Those starts moved HSE06's vertical levels by 0.4 eV, and formation energies in both HSE06 and r²SCAN by 0.2, apart from two sites in Si₃N₄. Where we compared them, HSE06's gaps of such cells lay from about 1.5 eV under measured ones (SiO₂ and AlN) to about 1 over (Nb₂O₅), so whether a level near an edge is in a real film's gap isn't settled.", "check_against_measurements": "In HSE06, eleven vertical levels in amorphous oxides were 0.9 eV from measured absorption, photoemission and detrapping energies (root mean square), which misses our bar of 0.6, though an absorption also has the attraction that these leave out. The error in a change was 1.2 eV, against 2.1 for predicting none. HSE06's thermodynamic levels in two silicate glasses failed against redox potentials in melts: under 80% of pairs were in order, and changes were worse than predicting none. A melt compensates each charge and these cells don't, and the errors follow the defect's charge, by about 1 eV for each unit.", "definitions": "A level is the Fermi level at which two relaxed charges are equal in energy, whatever barrier lies between them. A vertical level keeps the atoms of its first charge, and has no attraction between electron and hole. Each method's edges are its own highest filled and lowest empty levels of the same cell with nothing added. They can be tail states, and they and the film's own traps can lie on the miscoordinated atoms that a fast quench leaves. U is the level at which a charge gains an electron less that at which it loses one. It is given only at sites where every carrier is on or beside the defect, and the spin on the Y changes in both steps with no bond between anions made or broken, so its mean needn't be the difference of the mean levels. A carrier counts as spread if under about half of it lies in a sphere of 15 atoms' volume. So small a cell can't hold a shallow, hydrogen-like state. A state with no unpaired electron is spin-restricted. Each method has its own state of each charge, which is the lowest that it found, except that one with a spread carrier has to be 0.7 eV lower to count, and one with a carrier trapped elsewhere 0.5 eV. Charges that weren't tried can be lower, as the film itself can trap further carriers. A bond is any contact within 0.45 Å of the covalent radii's sum that no third atom bridges at over 80°. Formation energies have the Fermi level at the method's own valence edge, and exchange atoms with hcp Y and fcc Al. They leave out what the glass itself gained, where undoing the defect shows a gain. If the Y held all the change, its formal valence would be the charge plus 3. An atom's spin or share is that in its Voronoi cell.", "charges_tried": ["+1", "0", "−1"], "site": "3 of 6", "place_angstrom": [2.71, 10.08, 2.18], "bonds_of_the_Al_that_was_there_in_r2scan": "O at 1.68, O at 1.76, O at 1.77, O at 1.81 Å", "the_host_cells_atoms_by_number_of_bonds_in_r2scan": {"Al": {"4": 24, "5": 19, "6": 1}, "O": {"2": 4, "3": 59, "4": 3}}, "structure_before_relaxing_made_from_the_r2scan_host": {"lattice_angstrom": [[10.36, -0.039, 0.271], [-0.034, 10.699, -0.003], [0.277, 0.0, 10.578]], "positions_angstrom": {"Al1": [6.64, 3.49, 2.89], "Al2": [4.87, 0.6, 7.61], "Al3": [2.27, 4.06, 1.76], "Al4": [3.29, 3.56, 9.6], "Al5": [0.26, 8.84, 6.88], "Al6": [3.86, 2.22, 3.16], "Al7": [3.17, 7.87, 3.93], "Al8": [5.97, -0.2, 2.23], "Al9": [10.06, 8.43, 10.14], "Al10": [8.07, 2.17, 9.55], "Al11": [4.71, -0.04, 4.65], "Al12": [8.14, 10.13, 8.16], "Al13": [0.46, 6.26, 5.13], "Al14": [3.46, 5.35, 4.43], "Al15": [5.37, 5.02, 0.51], "Al16": [1.55, 4.8, 7.58], "Al17": [7.13, 4.72, 5.48], "Al18": [10.1, 0.79, 10.67], "Al19": [1.89, 7.46, 0.78], "Al20": [8.29, 7.27, 4.02], "Al21": [7.85, 9.95, 4.78], "Al22": [5.95, 6.98, 3.01], "Al23": [2.87, 0.37, 9.79], "Al24": [0.23, 5.87, 2.11], "Al25": [1.54, 1.74, 7.71], "Al26": [4.91, 2.13, 0.48], "Al27": [2.73, 7.64, 8.69], "Al28": [7.89, 6.03, 0.9], "Al29": [6.01, 8.45, 6.64], "Al30": [8.56, 1.35, 2.71], "Al31": [9.77, 3.57, 4.16], "Al32": [2.48, 9.98, 6.29], "Al33": [5.62, 10.11, 9.77], "Al34": [0.95, 1.42, 2.79], "Al35": [4.57, 7.96, 0.97], "Al36": [9.54, 3.67, 7.27], "Al37": [4.51, 5.61, 7.4], "Al38": [10.14, 9.27, 2.44], "Al39": [4.81, 3.06, 5.75], "Al40": [7.15, 7.49, 9.43], "Al41": [9.93, 0.85, 5.75], "Al42": [10.46, 4.06, 10.46], "Al43": [6.22, 3.58, 8.28], "O44": [9.73, 6.1, 3.99], "O45": [8.01, 3.18, 8.09], "O46": [0.76, 10.31, 5.93], "O47": [9.71, 9.16, 8.56], "O48": [5.12, 10.07, 6.33], "O49": [7.03, 6.0, 4.34], "O50": [5.39, 2.39, 2.24], "O51": [5.5, 8.72, 2.36], "O52": [8.98, 8.91, 3.73], "O53": [2.1, 6.56, 4.51], "O54": [1.24, 0.91, 9.28], "O55": [1.8, 3.81, 10.6], "O56": [6.08, 3.57, 4.6], "O57": [1.96, 5.85, 1.54], "O58": [8.75, 4.0, 5.64], "O59": [3.99, 3.88, 0.65], "O60": [2.33, 10.07, 0.54], "O61": [8.89, 0.64, 4.27], "O62": [9.52, 5.29, 1.0], "O63": [4.83, 7.33, 7.3], "O64": [8.72, 0.54, 9.47], "O65": [9.81, 9.76, 0.74], "O66": [3.24, 9.4, 4.8], "O67": [7.5, 0.5, 1.72], "O68": [6.82, 5.84, 10.0], "O69": [4.52, 6.76, 4.11], "O70": [0.61, 4.18, 2.72], "O71": [6.48, 0.24, 8.48], "O72": [6.27, 4.9, 6.99], "O73": [6.35, -0.06, 4.04], "O74": [3.4, 4.04, 3.31], "O75": [10.36, 2.04, 7.15], "O76": [5.26, 6.37, 12.15], "O77": [8.5, 10.51, 6.46], "O78": [2.94, 0.8, 7.09], "O79": [3.82, 1.87, 9.85], "O80": [7.62, 7.09, 2.31], "O81": [2.41, 2.12, 2.14], "O82": [4.13, 1.72, 4.85], "O83": [1.13, 10.33, 2.92], "O84": [2.72, 6.01, 7.96], "O85": [10.08, 7.45, 6.29], "O86": [6.79, 4.61, 1.56], "O87": [3.88, 4.59, 5.97], "O88": [6.04, 8.53, 10.32], "O89": [5.19, 0.34, 0.63], "O90": [4.09, 0.24, 2.92], "O91": [7.08, 8.35, 5.21], "O92": [0.41, 2.14, 4.32], "O93": [2.04, 8.68, 7.39], "O94": [2.98, 8.29, 2.2], "O95": [10.09, 1.34, 1.84], "O96": [8.33, 3.04, 3.17], "O97": [6.45, 2.78, 9.97], "O98": [4.09, 10.17, 8.88], "O99": [7.21, 8.49, 7.98], "O100": [10.36, 4.52, 8.72], "O101": [8.67, 7.4, 10.3], "O102": [3.35, 7.56, -0.3], "O103": [0.7, 4.76, 6.04], "O104": [5.34, 2.32, 7.24], "O105": [2.33, 3.29, 8.04], "O106": [1.25, 7.65, 9.76], "O107": [4.68, 4.48, 8.83], "O108": [9.48, 2.62, 10.47], "O109": [10.73, 7.66, 2.03], "Y110": [2.71, 10.08, 2.18]}}, "gap_in_hse06_ev": 5.53, "gap_in_r2scan_ev": 4.41, "levels": [{"charges": "+1/0", "above_valence_edge_in_hse06_ev": 0.95, "below_conduction_edge_in_hse06_ev": 4.58, "above_valence_edge_in_r2scan_ev": 0.19, "notes_on_hse06": ["Here the spin changes on the atoms beside the Y, and hardly on the Y itself."]}, {"charges": "0/−1", "above_valence_edge_in_hse06_ev": 5.64, "below_conduction_edge_in_hse06_ev": -0.12, "above_valence_edge_in_r2scan_ev": 4.69, "notes_on_hse06": ["Here it lies above the conduction edge, so charge −1 is at best metastable."]}], "vertical_levels": [{"from_charge": "+1", "to_charge": "0", "above_valence_edge_in_hse06_ev": 3.74, "below_conduction_edge_in_hse06_ev": 1.78}, {"from_charge": "−1", "to_charge": "0", "above_valence_edge_in_hse06_ev": 3.87, "below_conduction_edge_in_hse06_ev": 1.66}], "states_in_hse06": [{"charge": "+1", "unpaired_electrons": 1, "carriers": "on or beside the defect", "lowest_of_the_charges_tried_at_fermi_levels": "below 0.95 eV", "formation_energy_in_r2scan_ev": 0.35, "correction_included_in_hse06_ev": 0.36, "bonds_of_the_added_Y": "O at 2.07, O at 2.23, O at 2.25, O at 2.26, O at 2.30, O at 2.46 Å", "atoms_with_most_spin": [{"atom": "O83", "spin": 0.72, "from_the_added_atom_angstrom": 2.3, "bonds": "Al at 1.99, Al at 2.06, Y at 2.26 Å"}, {"atom": "O95", "spin": 0.22, "from_the_added_atom_angstrom": 3.1, "bonds": "Al at 1.75, Al at 1.86, Al at 1.87 Å"}], "other_minima": [{"uncorrected_energy_over_this_in_hse06_ev": 0.17, "unpaired_electrons": 1}], "unpaired_electrons_tried_in_either_method": [1], "starts": {"HSE06": 3, "r²SCAN": 10}, "largest_force_ev_per_angstrom": 0.036, "relaxed_positions_of_atoms_that_moved_over_0.15_angstrom": {"Al1": [6.78, 3.43, 2.88], "Al3": [2.45, 4.42, 1.59], "Al5": [0.06, 9.03, 6.64], "Al7": [3.4, 7.86, 3.88], "Al8": [5.99, -0.27, 2.4], "Al9": [10.06, 8.34, 10.0], "Al15": [5.44, 5.06, 0.68], "Al19": [1.8, 7.8, 0.76], "Al20": [8.34, 7.52, 4.99], "Al21": [7.73, 10.06, 5.01], "Al22": [6.18, 7.07, 3.01], "Al23": [2.8, 0.3, 9.92], "Al24": [0.21, 6.0, 2.02], "Al29": [5.79, 8.55, 6.94], "Al30": [8.84, 1.07, 2.97], "Al31": [9.69, 3.83, 4.12], "Al34": [0.87, 2.35, 2.49], "Al38": [9.05, 8.96, 2.2], "Al40": [7.08, 7.45, 9.57], "O44": [9.96, 5.7, 3.98], "O46": [0.88, 10.39, 5.74], "O48": [4.75, 10.02, 6.42], "O49": [7.29, 6.22, 4.45], "O51": [5.45, 8.7, 2.55], "O52": [8.67, 8.88, 3.97], "O57": [1.9, 6.07, 1.49], "O60": [2.03, 9.89, 0.57], "O61": [8.58, 0.91, 4.7], "O63": [4.64, 7.37, 7.51], "O65": [9.53, 9.65, 0.55], "O66": [3.15, 9.45, 4.66], "O67": [7.77, -0.06, 2.15], "O69": [4.7, 6.71, 4.17], "O70": [0.72, 4.05, 2.42], "O71": [6.42, 0.13, 8.38], "O73": [6.28, -0.06, 4.25], "O77": [8.79, 10.21, 6.56], "O79": [3.81, 1.82, 10.01], "O80": [7.74, 7.34, 2.07], "O81": [2.46, 1.85, 2.21], "O83": [-0.13, 10.42, 2.83], "O85": [9.9, 7.5, 5.99], "O86": [6.88, 4.71, 1.71], "O88": [6.04, 8.53, 10.5], "O89": [5.48, 0.36, 0.68], "O90": [4.25, 0.33, 2.93], "O91": [6.96, 8.49, 5.65], "O92": [0.29, 2.28, 4.16], "O93": [1.92, 8.6, 7.26], "O95": [10.21, 1.32, 1.74], "O96": [8.44, 2.93, 3.08], "O98": [4.08, 10.2, 9.03], "O99": [7.11, 8.47, 8.17], "O101": [8.72, 7.25, 10.14], "O109": [10.5, 7.76, 2.02], "Y110": [2.11, 10.3, 2.59]}}, {"charge": "0", "unpaired_electrons": 0, "lowest_of_the_charges_tried_at_fermi_levels": "above 0.95 eV", "formation_energy_in_r2scan_ev": 0.54, "bonds_of_the_added_Y": "O at 2.06, O at 2.17, O at 2.17, O at 2.26, O at 2.37, O at 2.46 Å", "other_minima": [{"uncorrected_energy_over_this_in_hse06_ev": 0.79, "unpaired_electrons": 0}], "unpaired_electrons_tried_in_either_method": [0], "starts": {"HSE06": 2, "r²SCAN": 10}, "largest_force_ev_per_angstrom": 0.044, "relaxed_positions_of_atoms_that_moved_over_0.15_angstrom": {"Al2": [5.39, 0.63, 7.54], "Al7": [3.18, 7.99, 3.8], "Al12": [8.31, 10.11, 8.19], "Al23": [2.9, 0.32, 9.17], "Al25": [1.39, 1.87, 7.78], "O48": [5.39, 10.12, 6.28], "O54": [1.22, 1.07, 9.34], "O60": [2.34, 9.7, -0.32], "O63": [4.99, 7.31, 7.27], "O64": [8.89, 0.53, 9.48], "O71": [6.77, 0.38, 8.62], "O78": [2.7, 0.74, 7.31], "O90": [4.32, 0.35, 3.0], "O94": [2.99, 8.31, 2.03], "O98": [4.42, 10.32, 8.63], "O102": [3.37, 7.32, -0.33], "O106": [1.19, 7.47, 9.78], "Y110": [2.8, 10.5, 1.52]}}, {"charge": "−1", "unpaired_electrons": 1, "carriers": "on or beside the defect", "formation_energy_in_r2scan_ev": 5.23, "correction_included_in_hse06_ev": 0.01, "bonds_of_the_added_Y": "O at 2.16, O at 2.22, O at 2.26, O at 2.27, O at 2.47, O at 2.54, O at 2.95 Å", "atoms_with_most_spin": [{"atom": "Y110", "spin": 0.29}, {"atom": "Al35", "spin": 0.28, "from_the_added_atom_angstrom": 2.9, "bonds": "O at 1.78, O at 1.85, O at 1.85, O at 1.91, O at 2.00 Å"}], "unpaired_electrons_tried_in_either_method": [1], "starts": {"HSE06": 1, "r²SCAN": 8}, "largest_force_ev_per_angstrom": 0.033, "relaxed_positions_of_atoms_that_moved_over_0.15_angstrom": {"Al2": [5.44, 0.6, 7.54], "Al7": [3.16, 7.98, 3.83], "Al12": [8.31, 10.09, 8.21], "Al19": [1.91, 7.28, 0.8], "Al23": [2.87, 0.35, 9.1], "Al25": [1.38, 1.92, 7.77], "Al27": [2.63, 7.8, 8.86], "O48": [5.41, 10.11, 6.28], "O54": [1.21, 1.14, 9.33], "O60": [2.19, 9.62, -0.54], "O63": [5.02, 7.3, 7.24], "O64": [8.92, 0.56, 9.44], "O71": [6.77, 0.29, 8.64], "O78": [2.66, 0.77, 7.28], "O90": [4.29, 0.34, 2.98], "O98": [4.41, 10.35, 8.63], "O102": [3.37, 7.3, -0.31], "O106": [1.17, 7.38, 9.8], "Y110": [2.88, 10.4, 1.36]}}]}